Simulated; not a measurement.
{"formula": "Sr3Sb2O", "space_group": "Cmcm", "property": "phonon spectrum", "method": {"name": "harmonic phonons by finite displacements in r²SCAN+rVV10", "program": "The DFT code for the forces and phonopy 4.13 for the interpolation, with our own scripts for the force constants and sums", "known_error": "In our tests on crystals that r²SCAN makes metals without moments, the entropy at 298 K was typically 2% from the measured one and at worst 13% too low (13 crystals), the highest optical frequency at Γ, without any longitudinal shift, typically 4% and at worst 14% (14), and the zone's boundary wasn't tested."}, "notes": ["The force constants are from frozen waves at 6 distinct wavevectors, on a superlattice that is at least 7 Å across. The softest waves were calculated again with more k-points.", "The electrons are smeared by 0.15 eV, which weakens any anomaly that comes from the Fermi surface.", "The sums over the modes are given whether or not the crystal survives to each temperature, and leave out anharmonicity, thermal expansion and the electrons' part.", "The k-points can move a metal's low modes far: in our tests a denser mesh raised one by half in one metal, and made a large imaginary one real in another.", "An instability that the Fermi surface causes between the calculated wavevectors could be missed, as could a weak one to a uniform strain.", "The Debye temperature is that of a Debye spectrum with the same mean frequency, and can lie far from the usual one, which rests on the sound waves.", "The dispersion's lines are in the reciprocal axes of the conventional cell, and run from Γ up to the wave that doubles the primitive cell. A point with * is interpolated, which is least sure for the lowest branches, and can make a real mode imaginary. On a superlattice under 10 Å across, a low mode with * can be off by half or more, as one was in our test of HfVGe.", "Wavevectors q are in the reciprocal axes of the conventional cell. After ≡ comes the shortest equivalent one.", "The values leave out spin–orbit coupling."], "caution": "Some of these results are doubtful; see the notes after them.", "structure": {"cell": {"a": 3.822, "b": 25.279, "c": 7.269}, "sites": [["Sr", "4c", 0, 0.2062, 0.25], ["Sr", "8f", 0, 0.4069, 0.0012], ["Sb", "4c", 0, 0.0021, 0.25], ["Sb", "4c", 0, 0.82, 0.25], ["O", "4c", 0, 0.6487, 0.25]], "relaxed_in": "r²SCAN+rVV10", "starting_structure": "a calculated one from the Alexandria database"}, "values": {"has_imaginary_modes": null, "highest_frequency_cm-1": 413, "optical_frequencies_at_gamma_cm-1": [34, 48, 53, 58, 64, 68, 72, 72, 72, 78, 84, 85, 91, 91, 102, 104, 104, 107, 108, 109, 117, 124, 129, 146, 153, 196, 203, 298, 298, 391, 391, 404, 409], "frequencies_at_zone_boundary_cm-1": {"q = (1/2, 1/2, 0)": [20, 40, 64, 66, 67, 72, 73, 75, 75, 86, 87, 89, 92, 99, 101, 103, 103, 107, 117, 121, 123, 128, 129, 134, 145, 147, 155, 156, 198, 198, 361, 361, 367, 369, 392, 392], "q = (1, 0, 1/2) ≡ (0, 1, 1/2)": [20, 20, 50, 50, 51, 51, 51, 51, 74, 74, 78, 78, 83, 83, 88, 88, 91, 91, 101, 101, 106, 106, 132, 132, 134, 134, 143, 143, 190, 190, 298, 298, 399, 399, 413, 413], "q = (1, 0, 0) ≡ (0, 1, 0)": [25, 25, 30, 32, 33, 53, 55, 68, 71, 72, 72, 72, 72, 78, 83, 89, 91, 96, 106, 108, 108, 109, 121, 121, 122, 127, 142, 156, 199, 200, 298, 298, 391, 391, 408, 412], "q = (0, 0, 1/2)": [26, 26, 41, 41, 48, 48, 65, 65, 65, 65, 72, 72, 77, 77, 96, 96, 98, 98, 101, 101, 108, 108, 125, 125, 136, 136, 143, 143, 190, 190, 298, 298, 402, 402, 408, 408], "q = (1/2, 1/2, 1/2)": [34, 34, 60, 60, 62, 62, 71, 71, 81, 81, 99, 99, 103, 103, 108, 108, 111, 111, 116, 116, 123, 123, 129, 129, 143, 143, 150, 150, 196, 196, 353, 353, 367, 367, 393, 393]}, "dispersion_cm-1": {"(ζ, 0, 0)": {"ζ = 0": [0, 0, 0, 34, 48, 53, 58, 64, 68, 72, 72, 72, 78, 84, 85, 91, 91, 102, 104, 104, 107, 108, 109, 117, 124, 129, 146, 153, 196, 203, 298, 298, 391, 391, 404, 409], "ζ = 1/2*": [20, 40, 64, 66, 67, 72, 73, 75, 75, 86, 87, 88, 92, 99, 101, 103, 103, 107, 116, 121, 124, 128, 129, 134, 146, 147, 155, 156, 198, 198, 361, 361, 367, 369, 392, 392], "ζ = 1": [25, 25, 30, 32, 33, 53, 55, 68, 71, 72, 72, 72, 72, 78, 83, 89, 91, 96, 106, 108, 108, 109, 121, 121, 122, 127, 142, 156, 199, 200, 298, 298, 391, 391, 408, 412]}, "(0, ζ, 0)": {"ζ = 0": [0, 0, 0, 34, 48, 53, 58, 64, 68, 72, 72, 72, 78, 84, 85, 91, 91, 102, 104, 104, 107, 108, 109, 117, 124, 129, 146, 153, 196, 203, 298, 298, 391, 391, 404, 409], "ζ = 1/2*": [14, 17, 29, 30, 39, 47, 61, 69, 71, 72, 72, 74, 75, 80, 81, 88, 91, 98, 106, 107, 108, 109, 115, 119, 123, 128, 144, 155, 197, 202, 298, 298, 391, 392, 406, 411], "ζ = 1": [25, 25, 30, 32, 33, 53, 55, 68, 71, 72, 72, 72, 72, 78, 83, 89, 91, 96, 106, 108, 108, 109, 121, 121, 122, 127, 142, 156, 199, 200, 298, 298, 391, 391, 408, 412]}, "(0, 0, ζ)": {"ζ = 0": [0, 0, 0, 34, 48, 53, 58, 64, 68, 72, 72, 72, 78, 84, 85, 91, 91, 102, 104, 104, 107, 108, 109, 117, 124, 129, 146, 153, 196, 203, 298, 298, 391, 391, 404, 409], "ζ = 1/4*": [22, 25, 30, 35, 49, 58, 60, 61, 63, 66, 71, 75, 80, 81, 86, 93, 94, 101, 102, 103, 105, 114, 115, 121, 131, 133, 143, 149, 192, 199, 298, 298, 398, 399, 404, 407], "ζ = 1/2": [26, 26, 41, 41, 48, 48, 65, 65, 65, 65, 72, 72, 77, 77, 96, 96, 98, 98, 101, 101, 108, 108, 125, 125, 136, 136, 143, 143, 190, 190, 298, 298, 402, 402, 408, 408]}}, "density_of_states": {"bin_width_cm-1": 25, "percent_of_modes": [1, 9, 16, 18, 20, 13, 3, 5, 0, 0, 0, 0, 2, 2, 3, 7, 2]}, "mean_frequency_cm-1": 145, "mean_frequency_by_element_cm-1": {"Sr": 118, "Sb": 83, "O": 349}, "debye_temperature_of_the_mean_frequency_K": 278, "widest_gap_cm-1": 95, "branch_groups": [{"branches": 28, "range_cm-1": [0, 157], "kinetic_energy_percent": {"Sr": 56, "Sb": 43}}, {"branches": 2, "range_cm-1": [183, 203], "kinetic_energy_percent": {"Sr": 98}}, {"branches": 6, "range_cm-1": [298, 413], "kinetic_energy_percent": {"O": 92}}], "zero_point_energy_meV_per_atom": 26.9, "vibrational_free_energy_meV_per_atom": {"50 K": 26, "100 K": 19, "200 K": -7, "298 K": -43, "600 K": -199, "1000 K": -466}, "vibrational_entropy_J_per_K_mol_atoms": {"50 K": 7.1, "100 K": 17.3, "200 K": 31.3, "298 K": 40.5, "600 K": 57.4, "1000 K": 70.0}, "isochoric_heat_capacity_J_per_K_mol_atoms": {"50 K": 11.3, "100 K": 17.9, "200 K": 22.2, "298 K": 23.5, "600 K": 24.6, "1000 K": 24.8}, "isochoric_specific_heat_at_298_K_J_per_g_K": 0.27, "mean_on_site_force_constant_N_per_m": {"Sr": 89, "Sb": 56, "O": 121}, "rms_displacement_along_one_axis_at_298_K_Å": null, "rms_displacement_along_one_axis_at_0_K_Å": null, "rms_displacement_by_axis_at_298_K_Å": null}, "ground_state": {"method": "r²SCAN+rVV10", "program": "dft", "energy_above_hull_meV_per_atom": 75, "magnetic_order": "none"}, "notes_on_the_results": {"notes": ["The mode of 20 cm⁻¹ at q = (1/2, 1/2, 0) is within the calculation's noise of zero, and so might be imaginary.", "The zone's boundary is listed only where a wave doubles the cell. The softest mode there has 73% of its kinetic energy on Sb and 26% on Sr. Sb moves furthest.", "A mode at Γ or on the zone's boundary is too soft, beside the calculation's noise, to be sure of its frequency or that it's real, so the displacements are unsettled and may be far off, and the sums at 50 to 200 K are less sure than the rest.", "The remaining notes are on the crystal's structure and ground state.", "Another structure of this formula, one built by analogy with a form of Ba₃Sb₂O, in space group Pbam, lies 31 meV per atom below the crystal."]}, "run_times": {"this_property": ["r²SCAN+rVV10 single point, 89 runs: from 15 s (12 atoms, 216 k-points) to 3.1 min (24 atoms, 224 k-points) on 16 vCPUs, summing to 2.1 h.", "phonopy, phonon spectrum and thermal properties from given force constants (12 atoms): 1 s on 4 vCPUs (AMD EPYC).", "phonopy, phonon density of states from given force constants (12 atoms): 1 s on 4 vCPUs (AMD EPYC).", "phonopy, phonon dispersion from given force constants (12 atoms): 1 s on 4 vCPUs (AMD EPYC).", "Together these used 33 vCPU-hours."]}}